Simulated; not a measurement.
{"formula": "ZrTi2H4", "space_group": "Fd-3m", "property": "orbital make-up of the electronic states", "method": {"name": "r²SCAN, with Löwdin's projections of the states", "program": "our DFT code", "known_error": "In our tests on 61 crystals, our DFT code and VASP agreed within 0.05 eV on a centre and 1 point on a share nine times in ten, but another choice of orbitals often changes a share by 10 to 60% of itself, and typically moves a centre by 0.1 eV, or by 0.3 for an early metal's d and 0.7 for a metal's p."}, "notes": ["Our DFT code projects the states on free atoms' orbitals, made orthogonal by Löwdin's method, and our own script averages over energy, so counts and shares are approximate.", "A shell's centre is the mean energy of the middle 80% of its filled states, over all its element's atoms, and its marks are the means around their 10% and 90% points. Its count includes its share of the bonds, so a formally empty shell has one too.", "Energies are from the Fermi level, and states are counted down to −12 eV, or −17 for Zr 4d and Ti 3d. A shell may have gaps between its marks, so its centre is a mean and needn't be a level. Weight in a distant band can pull a mark far out, and the centre too.", "Densities of states are of both spins, and are converged to about 5%, except beside narrow peaks and in dips. Those at the Fermi level are averaged over about 0.1 eV, so beside a steep edge they take in its tail.", "The rest of the states lies in shells that aren't named, such as most elements' outer s, or in no orbital, as between the atoms. Most metals' empty p shells aren't projected on, so their neighbours' counts and shares take in part of that weight."], "caution": "The crystal's structure or ground state is in some doubt; see the notes after the results.", "values": {"filled_shells": {"Zr 4d": {"electrons_per_atom": 3.1, "centre_eV": -1.54, "lower_mark_eV": -5.9, "upper_mark_eV": -0.4}, "Ti 3d": {"electrons_per_atom": 3.0, "centre_eV": -1.8, "lower_mark_eV": -6.1, "upper_mark_eV": -0.2}, "H 1s": {"electrons_per_atom": 1.2, "centre_eV": -5.92, "lower_mark_eV": -7.6, "upper_mark_eV": -5.1}}, "states_at_the_fermi_level_per_eV_per_atom": 0.05, "mean_states_per_eV_per_atom_in_ranges_from_the_fermi_level": {"−1.5 to 0 eV": 0.67, "−0.3 to 0 eV": 0.53, "0 to 0.3 eV": 0.082, "0 to 1.5 eV": 0.35}, "shares_at_the_fermi_level_percent": {"Ti 3d": 76, "Zr 4d": 17, "H 1s": 2, "the rest": 5}, "states_at_the_fermi_level_per_eV_per_atom_of_its_element": {"Zr 4d": 0.061, "Ti 3d": 0.13, "H 1s": 0.002}}, "structure": {"origin_choice": 2, "cell": {"a": 8.125}, "sites": [["Zr", "8a", 0.125, 0.125, 0.125], ["Ti", "16d", 0.5, 0.5, 0.5], ["H", "32e", 0.2696, 0.2696, 0.2696]], "relaxed_in": "r²SCAN", "starting_structure": "a calculated one from the Materials Project"}, "ground_state": {"method": "r²SCAN", "program": "our DFT code", "energy_above_hull_meV_per_atom": 0, "magnetic_order": "none"}, "notes_on_the_results": {"notes": ["Within 1.5 eV of the Fermi level the density of states, per eV and atom and averaged over about 0.1 eV, is highest (1.06) at −0.50 eV. It stays above half of that from −0.97 to −0.12 eV. Within 1.5 eV of the Fermi level it is lowest (0.034) at +0.05 eV.", "The remaining notes are on the crystal's structure and ground state.", "The ground state's bands, in r²SCAN, touch or overlap only slightly, and that functional can close a real gap."]}, "run_times": {"this_property": ["Our DFT code, r²SCAN single point with density of states (14 atoms, 6×6×6 k-mesh, 14×14×14 k-mesh for the density of states): 6 s on 16 vCPUs (AMD EPYC)."]}}